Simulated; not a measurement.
{"material": "amorphous La₀.₇Si₀.₃O₁.₆₅ on monolayer MoSe₂", "family": "amorphous insulators on monolayer channels", "design": {"channel": "MoSe2", "host": "La", "guest": "Si", "share": 0.3, "nitrogen": 0}, "what": "one cell of amorphous La₀.₇Si₀.₃O₁.₆₅", "formula": "La26O61Si11", "method": "Quenched from the melt with the learned potential PET-MAD, which also gave the vibrations, and relaxed with its cell in r²SCAN (our DFT code). The gap with vibrations is from one snapshot, so its difference from the gap at rest is noisy. A gap is at Γ. It passes over one filled level for every 20 anions, and up to as many empty ones that are spread over fewer than ten atoms. The optical permittivity is from r²SCAN in VASP.", "check_against_measurements": {"summary": "This method failed its check, against 20 barriers for holes by photoemission on MoS₂ and WS₂ of one or more layers. A change of insulator was 1.31 eV off (root mean square), where 0.5 was allowed and predicting no change gives 1.28. The values were 1.0 eV off, and the worst, one each of TiO₂ and ZnO, 2.5 eV. Three changes of channel on silica were 0.95 eV off, against 0.57. Six conduction edges by internal photoemission were from 0.4 eV too low to 1.4 eV too high. These figures are from before hydrogen was tethered to the anions in the melt. The channel's gap, which the barrier for electrons subtracts, is unchecked, as are the density, the permittivity and the bonds.", "properties": {}}, "caveats": ["By our own rule, a cell is partly crystallised if its cations' strongest Bragg peak is over half a perfect crystal's. Glassy ones have 0.15 to 0.4 of it, and some lie between.", "The hybrid's gaps of these glasses can miss those of real films by about 2 eV either way. Silica's is 9.9 eV against a measured 8.9 (Afanas'ev and Stesmans, 2000)."], "quench_ps": 14.7, "partly_crystallised": false, "density_g_cm3": 5.405, "optical_permittivity_zz": 3.557, "gap_ev": {"r2scan": 4.195, "hse06": 5.232, "dielectric_dependent_pbe0": 6.251, "dielectric_dependent_pbe0_with_vibrations": 5.889}, "cations": {"La": {"anions_around": 7.077, "median_bond_angstrom": 2.522}, "Si": {"anions_around": 4.0, "median_bond_angstrom": 1.63}}, "largest_force_left_ev_angstrom": 0.052, "structure_from_learned_potential": {"lattice_angstrom": [[11.454, 0.0, 0.0], [0.0, 11.454, 0.0], [0.0, 0.0, 11.454]], "sites_fractional": [["O", 0.7731, 0.0956, 0.1811], ["Si", 0.1969, 0.6934, 0.6554], ["O", 0.7775, 0.7908, 0.5288], ["O", 0.7917, 0.3529, 0.3601], ["La", 0.5997, 0.2812, 0.4595], ["Si", 0.03, 0.091, 0.4577], ["O", 0.962, 0.7951, 0.3025], ["La", 0.3985, 0.5507, 0.3758], ["O", 0.392, 0.6076, 0.1579], ["O", 0.1553, 0.9424, 0.1888], ["La", 0.6163, 0.4585, 0.1208], ["O", 0.0447, 0.1397, 0.0892], ["O", 0.9316, 0.5437, 0.3866], ["O", 0.1404, 0.9966, 0.4533], ["O", 0.2399, 0.3121, 0.9659], ["La", 0.1602, 0.7708, 0.2846], ["La", 0.9153, 0.2606, 0.2067], ["La", 0.1609, 0.1308, 0.9112], ["O", 0.5269, 0.2529, 0.0638], ["La", 0.2908, 0.1865, 0.6078], ["O", 0.0999, 0.3299, 0.2569], ["O", 0.9974, 0.4358, 0.0351], ["Si", 0.4536, 0.1893, 0.1639], ["La", 0.1855, 0.1297, 0.2389], ["O", 0.8863, 0.0893, 0.7996], ["O", 0.3255, 0.4635, 0.753], ["O", 0.5528, 0.7506, 0.8099], ["O", 0.3469, 0.1266, 0.8014], ["O", 0.8295, 0.941, 0.9625], ["Si", 0.8677, 0.4213, 0.9744], ["Si", 0.797, 0.4926, 0.3827], ["O", 0.6317, 0.2611, 0.8459], ["La", 0.2207, 0.439, 0.1252], ["O", 0.5547, 0.8932, 0.5792], ["O", 0.3052, 0.9776, 0.6126], ["O", 0.0692, 0.7397, 0.0897], ["O", 0.7397, 0.2829, 0.6114], ["O", 0.541, 0.9677, 0.992], ["O", 0.7585, 0.6257, 0.7382], ["Si", 0.4842, 0.7158, 0.1745], ["La", 0.9352, 0.6124, 0.1598], ["La", 0.6091, 0.6991, 0.6159], ["La", 0.1081, 0.4392, 0.4475], ["O", 0.3121, 0.3917, 0.5221], ["O", 0.1359, 0.8137, 0.5961], ["O", 0.4704, 0.5493, 0.5815], ["Si", 0.4183, 0.944, 0.0545], ["O", 0.528, 0.7119, 0.3104], ["La", 0.9529, 0.9364, 0.1398], ["La", 0.9121, 0.6559, 0.6184], ["O", 0.9863, 0.0947, 0.3243], ["O", 0.8162, 0.7655, 0.1209], ["O", 0.6983, 0.098, 0.4159], ["O", 0.5306, 0.4217, 0.3084], ["O", 0.2991, 0.8399, 0.4306], ["O", 0.2129, 0.606, 0.5482], ["O", 0.1987, 0.5583, 0.2976], ["La", 0.4585, 0.9409, 0.7727], ["La", 0.7287, 0.7501, 0.9287], ["O", 0.4193, 0.8446, 0.1591], ["O", 0.0952, 0.2142, 0.4933], ["O", 0.6431, 0.0118, 0.7775], ["La", 0.9355, 0.2521, 0.6621], ["O", 0.3244, 0.9009, 0.9567], ["O", 0.8008, 0.5466, 0.9938], ["Si", 0.2208, 0.9049, 0.5294], ["O", 0.9365, 0.0631, 0.5555], ["La", 0.6853, 0.4175, 0.7457], ["Si", 0.3924, 0.4417, 0.6297], ["O", 0.3485, 0.2671, 0.2141], ["O", 0.303, 0.7349, 0.7402], ["O", 0.2208, 0.5744, 0.9567], ["O", 0.4381, 0.1436, 0.4786], ["O", 0.3785, 0.0699, 0.1179], ["Si", 0.9123, 0.958, 0.8463], ["O", 0.7497, 0.5558, 0.2602], ["La", 0.4725, 0.9595, 0.4154], ["O", 0.0911, 0.6537, 0.7462], ["La", 0.6997, 0.1147, 0.9489], ["O", 0.8837, 0.3836, 0.8396], ["O", 0.874, 0.8545, 0.7576], ["O", 0.5373, 0.4773, 0.9219], ["O", 0.4827, 0.3345, 0.6586], ["O", 0.6412, 0.9295, 0.2803], ["La", 0.7521, 0.9861, 0.6151], ["La", 0.4348, 0.2962, 0.8748], ["Si", 0.6779, 0.0654, 0.2794], ["La", 0.1564, 0.7718, 0.919], ["O", 0.789, 0.3296, 0.0512], ["La", 0.4165, 0.6263, 0.9003], ["O", 0.046, 0.9461, 0.8957], ["O", 0.5504, 0.1375, 0.2571], ["O", 0.1241, 0.2464, 0.7536], ["O", 0.0016, 0.4498, 0.6261], ["La", 0.7514, 0.7639, 0.3246], ["O", 0.7281, 0.5434, 0.4955], ["La", 0.12, 0.447, 0.8202], ["O", 0.5772, 0.6895, 0.0715]]}, "structure_after_r2scan": {"lattice_angstrom": [[11.758, -0.099, 0.062], [-0.099, 11.277, -0.18], [0.062, -0.18, 11.35]], "sites_fractional": [["O", 0.778, 0.0899, 0.1813], ["Si", 0.1809, 0.7126, 0.687], ["O", 0.7748, 0.7839, 0.5146], ["O", 0.7983, 0.3532, 0.353], ["La", 0.6152, 0.2801, 0.463], ["Si", 0.0413, 0.0894, 0.4457], ["O", 0.9487, 0.8006, 0.2904], ["La", 0.4044, 0.5412, 0.3677], ["O", 0.4027, 0.5886, 0.147], ["O", 0.1438, 0.9175, 0.1529], ["La", 0.6172, 0.4574, 0.1203], ["O", 0.0306, 0.1381, 0.0715], ["O", 0.9323, 0.5463, 0.3942], ["O", 0.1456, 0.9898, 0.4466], ["O", 0.244, 0.2654, 0.0185], ["La", 0.1416, 0.7745, 0.2936], ["La", 0.9179, 0.2621, 0.2019], ["La", 0.1474, 0.1274, 0.8937], ["O", 0.5101, 0.2638, 0.0807], ["La", 0.2988, 0.1922, 0.5958], ["O", 0.0983, 0.3368, 0.2531], ["O", 0.9851, 0.4283, 0.0419], ["Si", 0.4576, 0.1971, 0.1923], ["La", 0.1897, 0.1461, 0.1989], ["O", 0.9219, 0.0858, 0.796], ["O", 0.3378, 0.4553, 0.7556], ["O", 0.5471, 0.7547, 0.8046], ["O", 0.3462, 0.1403, 0.7851], ["O", 0.8232, 0.9453, 0.9501], ["Si", 0.8633, 0.4111, 0.9735], ["Si", 0.8, 0.494, 0.39], ["O", 0.607, 0.251, 0.851], ["La", 0.2001, 0.4673, 0.1222], ["O", 0.5573, 0.8879, 0.5716], ["O", 0.3117, 0.9777, 0.6036], ["O", 0.1041, 0.6662, 0.1181], ["O", 0.7454, 0.2573, 0.6204], ["O", 0.5322, 0.9787, 0.9855], ["O", 0.7541, 0.6255, 0.7428], ["Si", 0.481, 0.7108, 0.1647], ["La", 0.9213, 0.6109, 0.1594], ["La", 0.6126, 0.6943, 0.6117], ["La", 0.1098, 0.4403, 0.45], ["O", 0.3143, 0.3977, 0.5228], ["O", 0.1383, 0.8156, 0.5954], ["O", 0.4471, 0.5797, 0.5802], ["Si", 0.4148, 0.9548, 0.0543], ["O", 0.5148, 0.7226, 0.3034], ["La", 0.945, 0.9484, 0.1309], ["La", 0.9077, 0.6598, 0.6238], ["O", 0.0067, 0.0947, 0.3087], ["O", 0.8212, 0.7673, 0.1046], ["O", 0.7046, 0.0763, 0.4137], ["O", 0.5452, 0.4226, 0.3098], ["O", 0.2979, 0.8301, 0.4237], ["O", 0.19, 0.5911, 0.61], ["O", 0.2107, 0.5619, 0.3185], ["La", 0.4615, 0.9506, 0.7656], ["La", 0.7233, 0.7477, 0.922], ["O", 0.4055, 0.8241, 0.1195], ["O", 0.1033, 0.2149, 0.4901], ["O", 0.6505, 0.0093, 0.7729], ["La", 0.9399, 0.2482, 0.6591], ["O", 0.3121, 0.9509, 0.9601], ["O", 0.7954, 0.5368, 0.9918], ["Si", 0.2255, 0.902, 0.5241], ["O", 0.9408, 0.0615, 0.5362], ["La", 0.6848, 0.4067, 0.7547], ["Si", 0.3985, 0.4538, 0.6259], ["O", 0.355, 0.2593, 0.2616], ["O", 0.2868, 0.7591, 0.7676], ["O", 0.2327, 0.5667, 0.9443], ["O", 0.4581, 0.1409, 0.491], ["O", 0.3974, 0.061, 0.1579], ["Si", 0.9165, 0.9508, 0.8413], ["O", 0.7482, 0.5661, 0.2759], ["La", 0.4708, 0.9553, 0.4142], ["O", 0.0731, 0.6872, 0.7781], ["La", 0.6932, 0.1142, 0.9495], ["O", 0.877, 0.3693, 0.8377], ["O", 0.8734, 0.8539, 0.7427], ["O", 0.5414, 0.4783, 0.9162], ["O", 0.5054, 0.3644, 0.6381], ["O", 0.6208, 0.9339, 0.2539], ["La", 0.7563, 0.9883, 0.6063], ["La", 0.4221, 0.2972, 0.8922], ["Si", 0.6771, 0.0642, 0.2746], ["La", 0.1715, 0.7848, 0.9637], ["O", 0.7832, 0.3184, 0.0491], ["La", 0.4194, 0.6241, 0.893], ["O", 0.0378, 0.9244, 0.9063], ["O", 0.5715, 0.1601, 0.266], ["O", 0.1296, 0.2636, 0.7503], ["O", 0.9927, 0.4534, 0.6262], ["La", 0.7401, 0.7793, 0.3116], ["O", 0.7297, 0.5208, 0.5115], ["La", 0.1272, 0.4692, 0.7875], ["O", 0.5862, 0.6875, 0.0748]]}, "run_times": ["r²SCAN and HSE06 on the channel in our DFT code, 2 runs (3 to 12 atoms): 10 to 58 s each on 16 vCPUs (AMD EPYC).", "melt, quench and vibrations of the glass with PET-MAD, 6 runs (98 atoms): 1,743 to 2,119 s each on 4 vCPUs (AMD EPYC).", "r²SCAN relaxation of the glass in our DFT code, 6 runs (98 atoms): 202 to 848 s each on 16 vCPUs (AMD EPYC, Intel Xeon).", "levels of the glass in our DFT code, once with HSE06 and twice with dielectric-dependent PBE0, 6 runs (98 atoms): 207 to 514 s each on 16 vCPUs (AMD EPYC).", "melt and quench of the film with PET-MAD, 16 runs (126 atoms): 1,905 to 2,427 s each on 4 vCPUs (AMD EPYC).", "relaxation of the sheet on the film with PET-MAD and D3, 16 runs (162 atoms): 372 to 684 s each on 4 vCPUs (AMD EPYC).", "r²SCAN+rVV10 relaxation of the stack in our DFT code, 15 runs (162 atoms): 91 to 214 s each on 16 vCPUs (AMD EPYC, Intel Xeon).", "r²SCAN+rVV10 relaxation of the stack in our DFT code, with no result as it stopped with an error, 2 runs: 268 to 333 s each on 16 vCPUs (AMD EPYC)."]}